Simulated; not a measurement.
{"material": "amorphous Sb₂₃As₁₆Te₆₁", "family": "chalcogenide glasses", "design": {"Ge": 0, "As": 16, "Sb": 23, "Si": 0, "Ga": 0, "chalcogens": {"Te": 100}}, "nominal_atomic_percent": {"Sb": 23, "As": 16, "Te": 61.0}, "method": "One small cell of this glass, which a learned potential quenched from the melt. r²SCAN-D3 in the DFT code relaxed the atoms without spin, in a cell whose volume the potential had set, and HSE06 was run on the result. A gap lies between a cell's highest filled and lowest empty levels at Γ. The gap without tail states leaves about four orbitals per hundred atoms out of each band. The formation energy is from the elements' crystals, with no correction. The quench is many orders of magnitude faster than any real melt's, and the glass has no hydrogen or pores, so a deposited film may be denser or lighter. This composition may crystallise or unmix when it is really melted. In tests r²SCAN-D3 lowered the potential's resting cells by 20 to 75 meV/atom, so the potential's structures are approximate. No glass with Sb and without Ge was compared with measurements. In such selenides this potential has given Sb four Se at 2.72 Å, where measured Ge–Ga–Sb–Se glasses have three at 2.58 Å, so this network may be its artefact.", "check_against_measurements": "None of these values has been checked against measurements.", "atoms_in_the_cell": {"As": 13, "Sb": 19, "Te": 50}, "shows_crystalline_order": false, "formation_energy_ev_per_atom": 0.053, "r2scan_gap_ev": 0.191, "r2scan_gap_without_tail_states_ev": 0.913, "hse06_gap_ev": 0.263, "hse06_gap_without_tail_states_ev": 1.175, "relaxation": {"converged": true, "steps": 30, "energy_change_ev": -2.991, "largest_force_left_ev_per_angstrom": 0.063}, "structure_from_the_learned_potential": {"cubic_cell_side_angstrom": 13.996, "positions_angstrom": {"As": [[10.328, 9.821, 0.209], [10.157, 10.773, 6.84], [8.431, 11.193, 13.399], [5.718, 7.007, 5.543], [9.628, 13.882, 8.407], [13.389, 5.57, 2.879], [11.54, 12.272, 8.305], [1.946, 4.212, 0.204], [10.442, 2.519, 1.655], [9.91, 2.281, 5.835], [7.322, 7.984, 12.659], [3.155, 2.58, 3.186], [8.595, 12.732, 6.457]], "Sb": [[5.729, 4.905, 9.839], [2.785, 1.464, 7.034], [3.074, 5.07, 4.239], [1.445, 12.806, 2.9], [7.821, 8.612, 6.124], [9.487, 3.839, 11.857], [9.39, 4.825, 7.725], [13.636, 13.183, 13.208], [0.161, 10.075, 10.284], [11.259, 8.158, 8.224], [1.1, 2.364, 9.22], [6.282, 10.751, 1.038], [7.766, 13.942, 2.7], [9.412, 8.685, 2.482], [0.343, 1.695, 5.433], [6.133, 10.712, 7.292], [7.953, 13.122, 10.375], [2.415, 12.525, 7.437], [3.038, 10.469, 13.803]], "Te": [[1.155, 9.976, 2.524], [11.419, 10.81, 4.517], [0.463, 5.006, 5.279], [4.37, 3.48, 1.052], [7.213, 3.29, 5.85], [5.675, 13.987, 8.818], [13.314, 2.08, 12.656], [1.375, 5.136, 8.456], [11.21, 1.621, 10.974], [7.76, 2.888, 1.609], [7.797, 10.879, 3.432], [11.397, 10.828, 10.492], [7.799, 2.943, 9.417], [4.181, 10.997, 11.217], [1.62, 5.726, 11.196], [3.795, 7.642, 13.519], [7.723, 10.419, 9.653], [10.401, 13.828, 4.778], [0.237, 10.0, 13.373], [4.235, 4.143, 6.777], [7.932, 7.123, 8.614], [4.656, 8.411, 3.586], [5.59, 13.504, 0.901], [0.815, 2.569, 1.953], [10.881, 6.729, 5.788], [0.184, 12.714, 5.709], [13.189, 6.995, 11.704], [4.272, 0.254, 11.234], [12.774, 13.208, 1.902], [2.343, 13.554, 13.985], [2.408, 9.159, 5.064], [12.661, 8.033, 3.798], [13.911, 8.881, 7.604], [9.679, 13.253, 0.445], [3.721, 3.036, 11.069], [1.595, 6.489, 1.556], [9.97, 7.836, 12.507], [4.319, 12.104, 4.706], [4.287, 8.217, 10.658], [12.664, 2.052, 7.627], [3.958, 8.766, 7.745], [6.71, 5.411, 12.484], [7.069, 5.344, 3.931], [0.81, 12.881, 9.818], [7.087, 7.486, 1.308], [7.659, 1.905, 12.945], [10.906, 3.756, 3.935], [5.657, 0.514, 4.92], [10.946, 4.705, 0.31], [11.605, 5.549, 9.627]]}}, "structure_relaxed_by_dft": {"cubic_cell_side_angstrom": 13.996, "positions_angstrom": {"As": [[10.255, 9.697, 13.775], [9.43, 11.519, 6.666], [8.448, 11.169, 13.018], [5.643, 6.934, 5.747], [9.913, 0.24, 8.635], [13.728, 5.397, 3.273], [11.556, 12.364, 8.28], [1.816, 3.545, 0.635], [10.93, 2.703, 1.785], [10.087, 3.086, 5.782], [7.028, 7.794, 12.659], [3.438, 2.162, 3.739], [8.725, 13.875, 6.48]], "Sb": [[5.514, 4.608, 10.129], [2.558, 1.565, 7.441], [3.525, 4.798, 4.447], [1.385, 13.049, 2.645], [7.937, 8.077, 6.512], [9.734, 4.022, 11.894], [9.31, 5.141, 7.923], [13.375, 12.825, 13.113], [0.202, 10.673, 10.317], [11.397, 8.545, 8.049], [1.157, 2.352, 9.871], [6.292, 10.675, 0.529], [7.945, 13.809, 2.346], [9.473, 8.606, 2.11], [0.23, 2.092, 5.778], [6.767, 10.651, 6.963], [7.795, 13.34, 10.103], [2.867, 12.153, 6.448], [2.995, 10.229, 13.411]], "Te": [[2.064, 10.256, 2.462], [10.593, 11.353, 4.391], [0.852, 5.013, 5.68], [4.224, 2.678, 1.283], [7.301, 3.418, 5.968], [5.584, 13.973, 8.477], [13.16, 1.685, 13.077], [1.479, 5.229, 9.593], [11.325, 1.677, 11.045], [8.163, 2.753, 1.527], [7.876, 10.793, 3.013], [11.22, 10.846, 10.38], [8.087, 3.005, 9.347], [3.477, 10.561, 10.485], [0.263, 5.244, 12.094], [3.683, 7.213, 13.28], [7.577, 10.554, 9.682], [10.519, 0.619, 4.688], [0.271, 9.368, 13.854], [3.946, 4.007, 7.256], [7.453, 7.07, 9.114], [4.75, 8.469, 3.762], [5.652, 13.402, 0.698], [0.316, 2.326, 2.375], [11.101, 7.532, 5.296], [0.335, 12.84, 5.423], [13.156, 7.763, 11.827], [4.029, 13.566, 10.759], [12.698, 12.594, 1.909], [2.13, 13.203, 13.533], [2.639, 9.27, 5.451], [13.254, 8.024, 3.616], [0.192, 8.987, 7.998], [9.775, 13.094, 0.222], [3.857, 2.642, 11.425], [1.937, 5.928, 1.914], [9.635, 7.704, 12.216], [4.371, 12.501, 4.076], [3.743, 7.324, 10.574], [12.716, 2.419, 8.131], [4.35, 8.535, 7.619], [6.766, 5.134, 12.622], [6.78, 5.04, 3.804], [0.041, 13.295, 9.209], [7.173, 7.276, 1.273], [7.98, 1.988, 12.865], [10.634, 4.547, 3.72], [5.662, 0.964, 4.753], [11.259, 4.815, 0.293], [11.691, 5.959, 9.247]]}}, "run_times": ["a learned potential's quench at 0.5 K/ps in LAMMPS, 4 melts to a run, 4 runs (400 atoms): 5,349 to 6,438 s each on 4 vCPUs (AMD EPYC).", "a learned potential's quench of 6 small cells in LAMMPS (82 atoms): 250 s on 4 vCPUs (AMD EPYC).", "r²SCAN-D3 relaxation, 6 runs (82 atoms): 248 to 708 s each on 16 vCPUs (AMD EPYC, Intel Xeon).", "r²SCAN-D3 single point, 6 runs (82 atoms): 13 to 23 s each on 16 vCPUs (AMD EPYC, Intel Xeon).", "HSE06 single point, 6 runs (82 atoms): 27 to 45 s each on 16 vCPUs (AMD EPYC)."]}